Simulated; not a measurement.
{"formula": "CaAgSbTe3", "space_group": "P2_1/m", "property": "point defect", "of": {"defect": "Ag vacancy"}, "method": {"name": "DD-RSH-CAM supercell at one k-point, with the atoms held where r²SCAN+rVV10 left them after a search in PBEsol, and corrected for its size", "program": "VASP 6.6.1, with our DFT code for the band gap and the permittivities, and pydefect 0.10.1 for the correction"}, "notes": ["Charges from +1 to −1 were calculated, in a supercell of 48 atoms whose images lie 11.6 Å apart. There, at one mean-value k-point, away from Γ, VASP relaxed seven defect structures with PBEsol, and then, with r²SCAN+rVV10, the best at each charge that the defect held. A relaxation stops, often at its first step in the second functional, once it is predicted to gain under 4 meV more in the first or 8 meV in the second, and that gain is counted. One that runs out of steps may have up to 50 meV left. The size correction (after Kumagai and Oba) uses a static permittivity of 28 to 100 by axis.", "A shallow level's depth isn't the hybrid's own, since the model takes its mass and permittivity from the study in r²SCAN.", "The remaining notes are on the crystal's structure and ground state.", "r²SCAN+rVV10 puts Cu's and Ag's filled d levels too high, so such a compound's gap is typically 0.6 to 1.1 eV too narrow, and can close.", "With spin–orbit coupling a gap in r²SCAN+rVV10 is usually too narrow, so it needn't be nearer the real one than the gap without."], "caution": "Some of these results are doubtful; see the notes after them.", "values": {"host_band_gap_eV": 1.23, "stable_charges": [0, -1], "transition_levels": [{"charges": "0/-1", "above_valence_band_eV": 0.0, "below_conduction_band_eV": 1.23, "kind": "shallow acceptor"}]}, "structure": {"cell": {"a": 8.771, "b": 4.334, "c": 9.632, "beta": 102}, "sites": [["Ag", "2e", 0.0758, 0.25, 0.0797], ["Ca", "2e", 0.1802, 0.25, 0.7575], ["Sb", "2e", 0.6698, 0.25, 0.6532], ["Te", "2e", 0.0972, 0.25, 0.3831], ["Te", "2e", 0.5792, 0.25, 0.3379], ["Te", "2e", 0.7372, 0.25, 0.9901]], "relaxed_in": "r²SCAN+rVV10", "starting_structure": "a calculated one from the Alexandria database"}, "ground_state": {"method": "r²SCAN+rVV10", "program": "our DFT code", "energy_above_hull_meV_per_atom": 73, "magnetic_order": "none"}, "notes_on_the_results": {"notes": ["VASP then ran DD-RSH-CAM on two of the defect's structures and on the perfect cell, with the atoms held. Those are the states that were stable in r²SCAN or might become so, and the hybrid hasn't tested any other charge. The valence-band top is the perfect cell's highest level, moved by r²SCAN's step from its k-point to the true top, and the gap of 1.2 eV is DD-RSH-CAM's by our DFT code. These values leave out spin–orbit coupling, which narrows the ground state's gap by 0.22 eV. DD-RSH-CAM's share of exact exchange falls from 100% at short range to 7% at long range, which is the inverse of the crystal's electronic permittivity, and is half way between at 0.4 Å.", "As the Fermi level rises through the gap, the defect's charge goes from 0 to −1. (0/−1) is shallow: no deeper state of its hole was found, and a hydrogen-like model with a calculated band mass of 0.52 free-electron masses binds it by under 0.01 eV. No positive state was found to be stable in the gap.", "Counting from the valence-band top, the study from r²SCAN+rVV10's energies, in HSE06's gap of 1.2 eV, has (0/−1) shallow, under 0.01 eV from the valence-band top by a hydrogen-like model.", "At a charge of −1, its 2 nearest Ag (at first 2.82 Å away) move about 0.15 Å inwards, its 4 nearest Te (at first 2.88 to 2.92 Å away) move by under 0.05 Å on average, and its nearest Ca (at first 3.41 Å away) moves about 0.1 Å inwards.", "In DD-RSH-CAM some of the charge is in a band at a charge of 0, so that state is left out.", "These further numbers aren't settled. A state at a charge of 0 isn't counted, since some of the charge is in a band. If it is counted, then by DD-RSH-CAM's own states, at 0 and −1, (0/−1) lies 0.06 eV inside the valence band. The energy of so spread a hole depends on the cell. At its one k-point, the perfect crystal's highest filled level lies 0.27 eV below the valence-band top, and the hole gains up to 0.12 eV by exchange with itself."], "on_the_method": {"known_error": "This sort of defect wasn't checked systematically, but donors' levels deeper than 0.1 eV were 0.4 eV from measured ones on average, and anion vacancies' 0.2 eV."}}, "run_times": {"this_property": ["Our DFT code, r²SCAN DFPT permittivity and Born charges with their ground state (12 atoms, 72 k-points, 216-point k-mesh for the density and further k-points of its own for the field's response): 3.5 min on 16 vCPUs (AMD EPYC).", "Our DFT code, RPA@r²SCAN dielectric matrix at one q-point with its ground state (12 atoms, 2 k-points, 1,494 empty bands, 150 eV screening cutoff): 27 s on 16 vCPUs (AMD EPYC).", "Our DFT code, DD-RSH-CAM single point, 2 runs (12 atoms, 48 k-points): 3.8 to 4.2 min each on 16 vCPUs (Intel Xeon).", "Our DFT code, DD-RSH-CAM's screened stand-in single point with band energies (12 atoms, 48 k-points, bands at 4 k-points): 2.8 min on 16 vCPUs (AMD EPYC).", "Our DFT code, r²SCAN single point, 2 runs (12 atoms): 12 s (30 k-points) and 23 s (120 k-points) on 4 vCPUs (AMD EPYC).", "Our DFT code, r²SCAN single point with band energies (12 atoms, 72 k-points, bands at 92 k-points): 21 s on 16 vCPUs (AMD EPYC).", "Our DFT code, r²SCAN single point with band energies, 3 runs (12 atoms): from 26 s (72 k-points, bands at 21 k-points) to 33 s (70 k-points, bands at 4 k-points) on 4 vCPUs, summing to 88 s.", "Our DFT code, HSE06 single point with band energies (12 atoms, 48 k-points, bands at 4 k-points): 3.1 min on 16 vCPUs (AMD EPYC).", "Our DFT code, HSE06 single point (12 atoms, 48 k-points): 1.9 min on 16 vCPUs (AMD EPYC).", "Our DFT code, r²SCAN DFPT Γ-point phonons, permittivity and Born charges with their ground state (12 atoms, 72 k-points, 216-point k-mesh for the density and further k-points of its own for the field's response): 8.4 min on 16 vCPUs (Intel Xeon).", "pydefect, finite-size charge corrections, 7 runs: 2 to 4 s each on 4 vCPUs, summing to 20 s.", "Its runs, timed or not, include those on the perfect crystal, and the semilocal search for the defect's structures."]}}